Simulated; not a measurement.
{"property": "XPS core-level shifts at a defect", "host": "α-Al₂O₃", "formula": "Al2O3", "space_group": "R-3c", "defect": "La on a site of Al", "symbol": "La_Al(0)", "charge": 0, "series": ["Core-level shifts of the host's atoms around a guest on a site of Al in α-Al₂O₃"], "method": "Every value is calculated by DFT, and not measured, in the plane-wave PAW program VASP 6.6.1. The cell has 190 sites, on a lattice from r²SCAN in our DFT code, with one mean-value k-point, a cutoff of 410 eV and the PAW files Al_GW, La and O. The start is the lowest state of this charge in an earlier search of many sites, shapes and spins, in r²SCAN and HSE06. Its relaxation is in the meta-GGA r²SCAN, as a closed shell. That state's bonds, charges and core levels are used to choose at most three atoms, within 5.5 Å of the defect. On that structure, r²SCAN, the screened hybrid HSE06 and the GGA PBEsol give each one's binding energy as the difference of two total energies (ΔSCF), without and with a whole core hole. Its electron leaves the cell, the valence electrons relax, and the atoms and the other core electrons are held. The hole has no spin, and there is no spin–orbit coupling. Such an energy holds a constant of the PAW file, so only its shift is given, from a reference in the same supercell. Our own code aligns each cell with the perfect one by its far atoms' core levels, and takes out the potential of a charged defect's images, as Kumagai and Oba's point charges (Phys. Rev. B 89, 195205) in the crystal's calculated static permittivity. Bader charges are from critic2, with the smooth valence density summed in the whole density's basins, so they can differ from all-electron ones. The warm-ups start from neutral atoms' density, which in a charged cell draws a harmless warning from VASP's mixer (BRMIX).", "definitions": "A positive shift is to a higher binding energy. It's that between two peaks of one sample, with one Fermi level, in the limit of few defects. A defect that moves the Fermi level also moves all the peaks together, which isn't counted. A charged defect's own potential is counted, with no screening by free carriers or by a nearby defect of the other sign. The initial-state part is from the Kohn–Sham core level in the ground state, and the screening part is the rest, which is negative where the electrons screen the hole better than at the reference. The final state is the one that an SCF with a closed shell reached, and there are no satellites, widths or intensities. Few atoms lie beside a dilute defect, so a shift doesn't show that its peak could be seen. A small v is a vacancy.", "lab_check": "This method missed its lab check, whose mark was a mean miss of 25%. On 36 shifts of a host's atom with one or two known bonds changed, r²SCAN's mean miss was 0.63 eV, or 56% of the measured shifts' mean size (59% in HSE06 and 52% in PBEsol). Of the 34 that were measured at 0.3 eV or more, it gave 33 the right sign and 1 almost no shift, but it gave the smaller shift of Si–H in silicon the wrong sign. All are lines of O, C, Si, Ge or As, so no metal's line was checked, and none was measured at a lone defect in a bulk crystal. They are of the same bond at a surface, at an interface or in a film, where its strain, screening and charge differ. Our shift was too large in 13 of the 14 where our defect was charged (mostly O–H), and too small in 15 of the 22 where it was neutral. On 6 shifts between two forms of a guest, mostly in heavily doped or implanted samples, r²SCAN's mean miss was 2.55 eV (89%), with every sign right. Most of that miss is from two shifts in SiO₂ between forms of opposite charge, which it made about 2.5 times too large.", "known_error": "In our tests in r²SCAN, a cell about twice as large moved 35 shifts at 16 charged defects by a mean 0.02 eV (1.5% of their mean size) and at most 0.08, and 12 shifts at 6 neutral ones by a mean 0.04 eV (6%) and at most 0.15, at a deep defect in silicon. A cutoff of 600 eV with harder PAW files for the light elements moved 20 shifts by a mean 0.01 eV (0.7%). Like atoms' core levels in the perfect cells differ by up to 0.04 eV, and mostly by under 0.01, so a shift of under 0.1 eV means little. Searching 61 defects again, with three times the random moves, found a lower state at 7 of their 183 stable charges (4%).", "notes": ["La's own line isn't given, as charge that falls into its 4f shell splits that line.", "In our tests on a few gas molecules, the frozen core of this PAW file for Al put two Al 2p shifts a mean 0.15 eV (12%) off all-electron ΔSCF's in PySCF."], "lines": [{"line": "O 1s", "atom": "O5", "which": "the O whose bonds the defect changes most, or one of several such, which is on or near a site of its own, 2.5 Å from the nearest part of the defect", "neighbours_in_r²SCAN": "3 Al at 1.83 to 1.94 Å and 1 La at 2.48 Å", "Bader_charge_in_r²SCAN_e": -1.62, "against": "the line of O in the perfect crystal", "shift_eV": {"r²SCAN": -0.58, "HSE06": -0.57, "PBEsol": -0.56}, "agreement_between_methods": "The three methods agree on the sign. They span 0.02 eV, or 4% of their mean size.", "parts_in_r²SCAN_eV": {"initial_state": -0.43, "screening": -0.15}, "alignment_and_images_included_in_r²SCAN_eV": 0.15, "reference_sites_in_r²SCAN": [{"neighbours": "4 Al at 1.86 to 1.97 Å", "Bader_charge_e": -1.67}]}, {"line": "O 1s", "atom": "O9", "which": "of the O at and around the defect, the one with the largest positive initial-state shift, which is on or near a site of its own, 2.9 Å from the nearest part of the defect", "neighbours_in_r²SCAN": "4 Al at 1.88 to 2.09 Å and 1 La at 2.85 Å", "Bader_charge_in_r²SCAN_e": -1.67, "against": "the line of O in the perfect crystal", "shift_eV": {"r²SCAN": 0.1, "HSE06": 0.11, "PBEsol": 0.09}, "agreement_between_methods": "The three methods don't settle the sign, as at least one is within 0.1 eV of zero. They span 0.02 eV.", "parts_in_r²SCAN_eV": {"initial_state": 0.33, "screening": -0.23}, "alignment_and_images_included_in_r²SCAN_eV": 0.15, "reference_sites_in_r²SCAN": [{"neighbours": "4 Al at 1.86 to 1.97 Å", "Bader_charge_e": -1.67}]}, {"line": "Al 2p", "atom": "Al17", "which": "of the Al at and around the defect, the one with the largest initial-state shift, which is on or near a site of its own, 3.1 Å from the nearest part of the defect", "neighbours_in_r²SCAN": "6 O at 1.89 to 1.94 Å", "Bader_charge_in_r²SCAN_e": 2.51, "against": "the line of Al in the perfect crystal", "shift_eV": {"r²SCAN": -0.25, "HSE06": -0.25, "PBEsol": -0.24}, "agreement_between_methods": "The three methods agree on the sign. They span 0.01 eV, or 4% of their mean size.", "parts_in_r²SCAN_eV": {"initial_state": -0.23, "screening": -0.02}, "alignment_and_images_included_in_r²SCAN_eV": 0.15, "reference_sites_in_r²SCAN": [{"neighbours": "6 O at 1.86 to 1.97 Å", "Bader_charge_e": 2.51}]}], "structure_in_r²SCAN": {"shape": "One La lies 0.55 Å from a 6-fold site of Al, with 9 O at 2.14 to 2.85 Å.", "largest_force_eV_per_Å": 0.03, "triplet_above_the_closed_shell_at_this_structure_and_k_point_eV": 7.05, "nearest_and_most_shifted_atoms": {"columns": "atom, x, y and z (Å from the defect's middle), Bader charge (e), and initial-state shift (eV; Al 2p and O 1s) from its own site in the perfect crystal, or for one of the defect's own atoms from its reference", "rows": ["La1 0.000 0.000 0.000 +2.05 –", "O2 2.119 -0.103 0.311 -1.58 -0.38", "O3 -0.970 1.886 0.311 -1.58 -0.38", "O4 -1.148 -1.784 0.311 -1.58 -0.38", "O5 0.724 1.361 -1.946 -1.62 -0.43", "O6 0.817 -1.307 -1.946 -1.62 -0.43", "O7 -1.540 -0.054 -1.946 -1.62 -0.43", "O8 -1.612 0.097 2.353 -1.67 +0.33", "O9 0.722 -1.445 2.353 -1.67 +0.33", "O10 0.890 1.348 2.354 -1.67 +0.33", "Al11 -0.020 2.824 -1.085 +2.51 -0.01", "Al12 2.456 -1.394 -1.085 +2.51 -0.01", "Al13 -2.435 -1.430 -1.085 +2.51 -0.01", "O14 1.443 2.730 0.282 -1.67 +0.17", "O15 -3.086 -0.115 0.282 -1.67 +0.17", "O16 1.642 -2.615 0.282 -1.67 +0.17", "Al17 0.000 0.000 -3.125 +2.51 -0.23"]}, "primitive_cell_Å": ["-4.7596 0.0000 0.0000", "2.3798 -4.1219 0.0000", "-2.3798 1.3740 4.3321"], "supercell_matrix": [[-2, -3, -1], [0, 2, -1], [3, 0, -1]], "nearest_image_Å": 12.7}, "run_times": ["r²SCAN relaxation in VASP, with core levels and a triplet's single point (190 atoms): 870 s on 16 vCPUs (AMD EPYC).", "r²SCAN relaxation of the perfect cell in VASP, with core levels and Bader charges (190 atoms): 284 s on 16 vCPUs (AMD EPYC).", "r²SCAN single point in VASP, and its Bader charges in critic2, 2 runs (190 atoms): 226 to 271 s each on 16 vCPUs (AMD EPYC).", "r²SCAN single points without a core hole and with each, in VASP, from a semilocal warm-up, 3 runs (190 atoms): 305 to 1,076 s each on 16 vCPUs (AMD EPYC).", "HSE06 single point without a core hole, in VASP, from a semilocal warm-up, 2 runs (190 atoms): 979 to 2,005 s each on 16 vCPUs (AMD EPYC).", "HSE06 single point with a core hole, in VASP, from a semilocal warm-up, 5 runs (190 atoms): 953 to 1,397 s each on 16 vCPUs (AMD EPYC, Intel Xeon).", "PBEsol single points without a core hole and with each, in VASP, from a semilocal warm-up, 3 runs (190 atoms): 177 to 435 s each on 16 vCPUs (AMD EPYC).", "PBEsol single point without a core hole, in VASP, from a semilocal warm-up (190 atoms): 63 s on 16 vCPUs (Intel Xeon)."]}